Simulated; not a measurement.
{"formula": "CaTiO3", "space_group": "Imma", "property": "infrared spectrum", "method": {"name": "r²SCAN, from the harmonic vibrations at Γ and the Born charges", "program": "dft", "known_error": "In our tests of r²SCAN on 200 measured infrared and Raman lines of 41 crystals, half of the frequencies were within 1.6% and nine in ten within 7%, soft ones worst, but no intensity was compared with a measurement."}, "notes": ["By symmetry, the optical modes are 3Ag + 2B1g + 3B2g + 4B3g, seen in Raman spectra alone; 5B1u + 4B2u + 4B3u, seen in infrared spectra alone; and 2Au, seen in neither.", "Only a few kinds of bond are examined in naming a mode's motion, so it may also stretch others.", "The lines are at their harmonic, transverse frequencies, and a negative one is imaginary. Stability away from Γ wasn't calculated. Intensities are areas, averaged over directions and for a mole of the formula as it's written. A relative one has the largest as 100, and is null where symmetry forbids the line. Brackets give the direction of the field that is absorbed. Only the main shares of the kinetic energy are given.", "The remaining notes are on the crystal's structure and ground state.", "The gap in r²SCAN is typically 20 to 30% too narrow, by our tests."], "caution": "Some of these results are doubtful; see the notes after them.", "values": {"infrared_active_lines": 13, "strongest_line_cm-1": null, "as_calculated_for_the_unstable_structure": {"strongest_line_cm-1": null, "its_intensity_km_per_mol": null, "total_intensity_km_per_mol": 10164, "highest_polar_longitudinal_frequency_cm-1": 799, "lines": [{"frequency_cm-1": -65, "symmetry": "B2u (∥ b)", "relative_intensity": 100, "raman_active": false, "kinetic_energy": "O 53%, Ti 45%", "motion": "stretches Ti–O"}, {"frequency_cm-1": -26, "symmetry": "B3u (∥ a)", "relative_intensity": 83, "raman_active": false, "kinetic_energy": "O 68%, Ca 17%, Ti 15%", "motion": "stretches Ti–O"}, {"frequency_cm-1": 93, "symmetry": "B1g", "relative_intensity": null, "raman_active": true, "kinetic_energy": "O 100%"}, {"frequency_cm-1": 98, "symmetry": "B2g", "relative_intensity": null, "raman_active": true, "kinetic_energy": "O 74%, Ca 26%"}, {"frequency_cm-1": 111, "symmetry": "B1u (∥ c)", "relative_intensity": 89, "raman_active": false, "kinetic_energy": "Ti 57%, O 43%", "motion": "stretches Ti–O"}, {"frequency_cm-1": 175, "symmetry": "B3u (∥ a)", "relative_intensity": 16, "raman_active": false, "kinetic_energy": "Ti 46%, Ca 35%, O 19%"}, {"frequency_cm-1": 196, "symmetry": "B2g", "relative_intensity": null, "raman_active": true, "kinetic_energy": "Ca 73%, O 27%"}, {"frequency_cm-1": 201, "symmetry": "B2u (∥ b)", "relative_intensity": 1, "raman_active": false, "kinetic_energy": "Ca 68%, Ti 22%"}, {"frequency_cm-1": 203, "symmetry": "B3g", "relative_intensity": null, "raman_active": true, "kinetic_energy": "Ca 99%"}, {"frequency_cm-1": 225, "symmetry": "Ag", "relative_intensity": null, "raman_active": true, "kinetic_energy": "Ca 83%, O 17%"}, {"frequency_cm-1": 247, "symmetry": "B1u (∥ c)", "relative_intensity": 10, "raman_active": false, "kinetic_energy": "Ca 66%, O 23%"}, {"frequency_cm-1": 252, "symmetry": "B3u (∥ a)", "relative_intensity": 2, "raman_active": false, "kinetic_energy": "O 79%, Ca 18%"}, {"frequency_cm-1": 272, "symmetry": "Au", "relative_intensity": null, "raman_active": false, "kinetic_energy": "O 100%"}, {"frequency_cm-1": 299, "symmetry": "Ag", "relative_intensity": null, "raman_active": true, "kinetic_energy": "O 83%, Ca 17%"}, {"frequency_cm-1": 350, "symmetry": "B1u (∥ c)", "relative_intensity": 2, "raman_active": false, "kinetic_energy": "O 93%"}, {"frequency_cm-1": 430, "symmetry": "Au", "relative_intensity": null, "raman_active": false, "kinetic_energy": "Ti 100%"}, {"frequency_cm-1": 433, "symmetry": "B1u (∥ c)", "relative_intensity": 5, "raman_active": false, "kinetic_energy": "Ti 93%", "motion": "stretches Ti–O"}, {"frequency_cm-1": 441, "symmetry": "B2g", "relative_intensity": null, "raman_active": true, "kinetic_energy": "O 98%"}, {"frequency_cm-1": 443, "symmetry": "B2u (∥ b)", "relative_intensity": 4, "raman_active": false, "kinetic_energy": "Ti 97%", "motion": "stretches Ti–O"}, {"frequency_cm-1": 461, "symmetry": "B3g", "relative_intensity": null, "raman_active": true, "kinetic_energy": "O 100%"}, {"frequency_cm-1": 480, "symmetry": "Ag", "relative_intensity": null, "raman_active": true, "kinetic_energy": "O 100%"}, {"frequency_cm-1": 511, "symmetry": "B1g", "relative_intensity": null, "raman_active": true, "kinetic_energy": "O 100%", "motion": "stretches Ti–O"}, {"frequency_cm-1": 512, "symmetry": "B3g", "relative_intensity": null, "raman_active": true, "kinetic_energy": "O 100%", "motion": "stretches Ti–O"}, {"frequency_cm-1": 520, "symmetry": "B2u (∥ b)", "relative_intensity": 14, "raman_active": false, "kinetic_energy": "O 99%", "motion": "stretches Ti–O"}, {"frequency_cm-1": 521, "symmetry": "B3u (∥ a)", "relative_intensity": 19, "raman_active": false, "kinetic_energy": "O 99%", "motion": "stretches Ti–O"}, {"frequency_cm-1": 566, "symmetry": "B1u (∥ c)", "relative_intensity": 15, "raman_active": false, "kinetic_energy": "O 100%", "motion": "stretches Ti–O"}, {"frequency_cm-1": 831, "symmetry": "B3g", "relative_intensity": null, "raman_active": true, "kinetic_energy": "O 100%", "motion": "stretches Ti–O"}]}}, "structure": {"cell": {"a": 5.422, "b": 7.601, "c": 5.431}, "sites": [["Ca", "4e", 0, 0.25, 0.4881], ["Ti", "4a", 0, 0, 0], ["O", "4e", 0, 0.25, 0.9159], ["O", "8g", 0.25, 0.0456, 0.25]], "relaxed_in": "r²SCAN", "starting_structure": "a calculated one from the Materials Project"}, "ground_state": {"method": "r²SCAN", "program": "dft", "energy_above_hull_meV_per_atom": 12, "magnetic_order": "none"}, "notes_on_the_results": {"notes": ["The mode at 65i cm⁻¹ would give the strongest line if its frequency were real. The second strongest line, at 111 cm⁻¹, is 89% as strong as the strongest, so a small error could make them change places. No line or strength counts as a value, since the structure is unstable.", "The Born charges, as means over directions and each element's atoms, are 2.44 for Ca, 6.90 for Ti and −3.11 for O. A line's dipole needn't follow from the mean Born charges, since their principal values run from −5.44 to −1.81 for O.", "An imaginary frequency means that in r²SCAN the crystal would distort along that vibration. Moving the atoms along the vibration at 65i cm⁻¹ would lower the space group to Ima2.", "The remaining notes are on the crystal's structure and ground state.", "The crystal lies 12 meV per atom above another structure of this formula, a measured one (COD 1567488) in space group Pnma."]}, "run_times": {"this_property": ["r²SCAN DFPT Γ-point phonons, permittivity and Born charges with their ground state (10 atoms, 5×5×5 k-mesh, further k-points of its own for the field's response): 30 s on 16 vCPUs (Intel Xeon)."]}}